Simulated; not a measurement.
{"formula": "Cs", "space_group": "Fm-3m", "property": "sound speeds, the Debye temperature, and rough estimates of the thermal conductivity", "method": {"name": "Christoffel's equation for sound, starting from the crystal as relaxed in AM05", "program": "VASP 6.6.1", "in_general": "The elastic constants, from strained cells in the ground state's own method, give the speeds and the Debye temperature. Cahill's model gives the conductivity of a glass, and Slack's formula a rough one for the crystal, with no scattering calculated and the anharmonicity guessed from Poisson's ratio. In our test on 51 measured crystals, with r²SCAN's elastic constants, Slack's was typically off by a factor of 2.6, either way. The ground state's own program gives the stresses. Our own scripts fit the elastic constants to them, and apply the published formulas."}, "caution": "Some of these results are doubtful; see the notes after them.", "values": {"longitudinal_sound_speed_of_a_polycrystal_in_km/s": null, "shear_sound_speed_of_a_polycrystal_in_km/s": null, "Debye_mean_of_the_sound_speeds_in_km/s": null, "highest_sound_speed_in_any_direction_in_km/s": null, "lowest_sound_speed_in_any_direction_in_km/s": null, "acoustic_impedance_of_a_polycrystal_in_MRayl": null, "Debye_temperature_from_the_elastic_constants_in_K": null, "least_lattice_thermal_conductivity_at_300_K_by_Cahill's_model_in_W/(m_K)": null, "lattice_thermal_conductivity_at_300_K_by_Slack's_formula_in_W/(m_K)": null}, "structure": {"cell": {"a": 7.785}, "sites": [["Cs", "4a", 0, 0, 0]], "relaxed_in": "AM05", "starting_structure": "a calculated one from the Materials Project"}, "notes_on_the_results": {"notes": ["Sound, from the elastic constants by VASP's AM05: there are no speeds to give.", "Elastic constants in GPa (atoms relaxed under strains of about 2%): C₁₁ = 2.1, C₁₂ = 1.7, C₄₄ = 1.3.", "Hill's mean would give a bulk modulus of 1.9 GPa and a shear modulus of 0.7 GPa. Those may be far off, and don't count as results, since a strain in the proportions ε₁ = ε₂ = −0.5, ε₃ = 1 costs too little to tell whether the crystal is mechanically stable."]}, "run_times": {"this_calculation": ["The learned potential PET-OMat, finite-difference Hessian to precondition DFT's relaxation, 2 runs (1 atom): 1 s each on 4 vCPUs (AMD EPYC).", "VASP, AM05 relaxation in a fixed cell for the elastic constants, 2 runs (1 atom, 15×15×15 k-mesh, 1 step): 47 to 75 s each on 16 vCPUs.", "Together these used 33 vCPU-minutes."]}}